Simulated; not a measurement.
{"formula": "DyErO2Te", "space_group": "P2_1/m", "property": "relaxed structure and formation energy", "method": {"name": "r²SCAN", "program": "our DFT code", "known_error": "On compounds of trivalent lanthanides with 4f in the core in our tests, it missed measured volumes by 1.5% and five formation enthalpies by 0.1 eV per atom on average. Its competing phases and elements may have used any of our builds. Put on one zero, their energies agreed within 0.13 meV per atom in nine of ten, but about one magnetic run in fifty ended in another state."}, "notes": ["A learned potential took the relaxation's first steps, and DFT finished it. No distortion of lower symmetry was looked for, except any that an order of spins or orbitals brings, so the crystal may be unstable against one.", "The values with spin–orbit coupling rest on a further run, with no atom moved. All the others leave it out. In our tests on six compounds, our DFT code and VASP differed by 0.01 eV per atom on average in the coupling's effect on the formation energy.", "The hull is built from a list of measured and predicted phases of these elements, in the same method. Most of those were relaxed by a learned potential and then loosely by DFT, which in a few left the potential's cell as it was.", "A label such as O1 counts that element's sites, in the structure's order.", "Our list of phases has no other structure of this formula, so none was compared.", "Dy and Er are calculated as trivalent, with their 4f electrons held in the core, so those moments and levels are left out. Their PAW files are pslibrary's, regenerated with an added f projector that was set by agreement with VASP.", "Holding 4f in the core leaves false steps in formation energy from one lanthanide to the next. In our tests against measurement, and relative to La₂O₃, the sesquioxides in plain r²SCAN are bound too weakly by 0.4 eV for each Pr, 0.25 for Nd and 0.1 for Sm, and too strongly by up to 0.1 for Tb to Er and 0.2 for Tm. Gd's and Lu's, with 4f in the valence, are 0.15 and 0.2 too weak on that scale. The steps are smaller in alloys. The energy above the hull mostly cancels these steps. A frozen 4f shell overstates the lanthanides' contraction. In our r²SCAN tests against measured cells, insulators' volumes were typically 2% too large with Pr or Nd and 1 to 2% too small with Dy to Tm, against 0.5% too large with Y, La or Lu.", "The gap in r²SCAN is usually too narrow, but the 4f levels that are left out, above all Pr's and Tb's, can really lie inside a wide gap, and make the real one narrower still.", "With spin–orbit coupling a gap in r²SCAN is usually too narrow, so it needn't be nearer the real one than the gap without.", "Its values with spin–orbit coupling are our DFT code's without it, plus the changes that VASP finds in r²SCAN, since our DFT code can't add it with our PAW files that hold 4f electrons in the core."], "values": {"formation_energy_eV_per_atom": -3.313, "energy_above_hull_meV_per_atom": 0, "band_gap_eV": 2.23, "gap_is_direct": false, "least_direct_gap_eV": 2.87, "density_g_per_cm3": 8.16, "volume_Å3_per_atom": 19.91, "magnetic_order_without_4f_moments": "none", "formation_energy_with_spin_orbit_eV_per_atom": -3.299, "band_gap_with_spin_orbit_eV": 2.12, "least_direct_gap_with_spin_orbit_eV": 2.78, "dimensions_of_bonding": 3, "is_polar": false, "nearest_neighbours_Å": {"Er–O": 2.19, "Dy–O": 2.24, "Er–Te": 3.14}, "neighbours": {"Dy": "4 O (2 at 2.24, 1 at 2.26 and 1 at 2.28 Å) and 3 Te (1 at 3.14 and 2 at 3.33 Å) [1 more Te at 4.01 Å]", "Er": "4 O (1 at 2.19, 1 at 2.20 and 2 at 2.24 Å) and 3 Te (1 at 3.14 and 2 at 3.33 Å)", "O1": "1 Er at 2.19 Å and 3 Dy (2 at 2.24 and 1 at 2.26 Å)", "O2": "3 Er (1 at 2.20 and 2 at 2.24 Å) and 1 Dy at 2.28 Å", "Te": "3 Er (1 at 3.14 and 2 at 3.33 Å) and 3 Dy (1 at 3.14 and 2 at 3.33 Å)"}, "shortest_distances_of_other_pairs_Å": {"Dy–Dy": 3.49, "Er–Er": 3.49, "Dy–Er": 3.5}, "lowest_mixture_of_other_formulas": [{"formula": "Dy2O2Te", "space_group": "I4/mmm", "share_of_atoms": 0.5, "formation_energy_eV_per_atom": -3.297, "structure_is_from": "the Materials Project"}, {"formula": "Er2O2Te", "space_group": "I4/mmm", "share_of_atoms": 0.5, "formation_energy_eV_per_atom": -3.305, "structure_is_from": "the Materials Project"}], "energy_above_that_mixture_meV_per_atom": -13}, "structure": {"cell": {"a": 6.726, "b": 4.032, "c": 7.661, "beta": 106.57}, "sites": [["Dy", "2e", 0.1683, 0.25, 0.4217], ["Er", "2e", 0.1602, 0.25, 0.9115], ["O", "2e", 0.9816, 0.25, 0.6239], ["O", "2e", 0.9918, 0.25, 0.1196], ["Te", "2e", 0.5471, 0.25, 0.258]], "relaxed_in": "r²SCAN", "before_relaxation": {"source": "a calculated one from the Alexandria database", "space_group": "P2_1/m", "cell": {"a": 6.768, "b": 4.059, "c": 7.708, "beta": 106.55}, "sites": [["Dy", "2e", 0.1689, 0.25, 0.4222], ["Er", "2e", 0.1603, 0.25, 0.9111], ["O", "2e", 0.9807, 0.25, 0.6233], ["O", "2e", 0.9925, 0.25, 0.1202], ["Te", "2e", 0.5473, 0.25, 0.2576]]}}, "notes_on_the_results": {"notes": ["Through its 4 O and 3 Te, Dy shares a face with 1 Er, edges with 6 Dy and 3 Er, and corners with 6 Er. Through its 4 O and 3 Te, Er shares a face with 1 Dy, edges with 3 Dy and 6 Er, and corners with 6 Dy.", "The formation energy is relative to hcp Dy (taken without spin, though weak 5d moments would lower that metal by about 20 meV per atom in r²SCAN with 4f frozen), hcp Er (taken without spin, though weak 5d moments would lower that metal by about 20 meV per atom in r²SCAN with 4f frozen), O₂ molecules and trigonal Te.", "The relaxed crystal is itself among the listed phases, one from Alexandria.", "No moments survive from a start with parallel spins.", "The band gap is indirect, from a point near k = (0.22, 0, −0.1) to a point near k = (0.5, 0.44, −0.5). The least direct gap lies at the zone-boundary point k = (0.5, 0, 0). Here k is in the reciprocal axes of the conventional cell.", "In VASP's r²SCAN, the gap with spin–orbit coupling is 2.12 eV, against 2.23 eV without it. Its band edges weren't searched for again with spin–orbit coupling, so its gap with that may be too wide."]}, "run_times": {"relaxation_and_ground_state": ["The learned potential PET-OMat, first guess at the structure, which DFT may not use (10 atoms): 12 s on 4 vCPUs (AMD EPYC).", "Our DFT code, r²SCAN single point, 2 runs (10 atoms): 18 s (50 k-points, spin-polarised) and 28 s (200 k-points) on 4 vCPUs (Intel Xeon).", "Our DFT code, r²SCAN relaxation (10 atoms, 50 k-points, 6 steps): 18 s on 4 vCPUs (Intel Xeon).", "Our DFT code, r²SCAN single point with band energies (10 atoms, 50 k-points, bands at 103 k-points): 12 s on 16 vCPUs (Intel Xeon).", "Our DFT code, r²SCAN single point with band energies, 2 runs (10 atoms, 50 k-points): 12 s (bands at 8 k-points) and 16 s (bands at 41 k-points) on 4 vCPUs (Intel Xeon)."]}}